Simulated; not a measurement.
{"fragment": "CH3N(CH3)CH2CHCH2", "formula": "C5H11N", "face": "θ-CuAl₂(101)", "about": "Part of a network of reactions for the thermal atomic layer deposition of CuAl2 on itself. The slab was cut from the crystal at rev-vdW-DF2's lattice (a = 6.044, c = 4.870 Å), and is 6.3 Å thick, with its lowest 42% of atoms held and Al and Cu outermost. In rev-vdW-DF2 its surface energy is 20% above that of the lowest face that was tried, (001), at chemical potentials midway between those of the film's equilibria with its two neighbouring solids. In rev-vdW-DF2's tests of this slab with Cl, CO and an adatom, a finer k-mesh than the energies' moved an energy of adsorption by up to 0.03 eV (2.5%), a wider cell (where the site was the same) by 0.01 eV (1.1%), and more held layers by 0.11 eV (10.4%), where the percentages are of those energies' mean size. By rev-vdW-DF2's static energies this ending would take up more Al even at the film's Al-poor limit, so a lone fragment here binds to a face that would probably be partly covered. The film is taken to be this form of the crystal, though it may grow in another, or be amorphous.", "method": "Plane-wave PAW DFT. rev-vdW-DF2 made the structures and vibrations, from starts that learned potentials proposed, and r²SCAN+rVV10, optB88-vdW and RPBE are single points on those structures. optB88-vdW is close kin to rev-vdW-DF2, so their agreement shows little, and RPBE has no dispersion, so it binds large fragments too weakly. A star marks what is adsorbed. Each fragment is alone in its cell on a clean face, where a film that grows is crowded and rough. Energies are electronic, with no zero-point energy unless they say so. The slab is Al48Cu24, with its lowest 30 atoms held, in a cell of 1.41 nm² by 22.5 Å, with a dipole correction. Its k-mesh is 2×2 shifted for structures and 3×3 shifted for energies, which are extrapolated from a Gaussian smearing of 0.2 eV. Each energy had a search for lower electronic states. rev-vdW-DF2's also tested for a magnet, and the other methods have spin only where it found one. Free molecules and solids were relaxed in rev-vdW-DF2 too, in cells and meshes of their own, and each method has one cutoff for them and the slab. Atoms count as bonded within 1.22 times the sum of their covalent radii plus 0.1 Å, and hollows of different stacking aren't told apart. Wavenumbers are with the slab held still, so by the reduced mass the stretch of a bond to one of its atoms is too low, by up to about half where that atom is much the lighter.", "search": "The learned potential PET-MAD relaxed 112 starts, which were made by docking it at random sites. It then tried 96 changes to the lowest. Another learned potential relaxed 144 more starts. DFT relaxed 4 of the proposed structures.", "known_errors": ["Against 9 binding energies of H, O and small molecules on Ru, Rh and Ir, derived from measurements, the mean absolute error was 0.33 eV (29% of the mean size) in rev-vdW-DF2, 0.49 (43%) in r²SCAN+rVV10, 0.33 (29%) in optB88-vdW and 0.29 (25%) in RPBE. In rev-vdW-DF2, all of them were too strong. RPBE's error is mostly that of NH₃ and two alkanes, which it binds too weakly or not at all. In rev-vdW-DF2, 7 differences between them of over 0.2 eV (0.61 on average) were 25% off, and 100% had the right sign. So rev-vdW-DF2 missed our pass mark (0.2 eV and 25%, with differences under 50% off and 85% right in sign). Trends between faces are barely tested. No measured case had a halogen, a precursor or a large ligand, or was on Mo or a compound.", "A random 75 early fragments were searched again, about three times as hard and from another seed. In rev-vdW-DF2 that found a state over 0.1 eV lower (3% of a mean formation energy) in 6 of them, by at most 0.8 eV. The larger ones among them had had about 50 to 65 starts on PET-MAD, where later ones have 112."], "adsorption_energy_eV": {"reaction": "CH3N(CH3)CH2CHCH2(g) → CH3N(CH3)CH2CHCH2*", "rev-vdW-DF2": -1.49, "r²SCAN+rVV10": -1.89, "optB88-vdW": -1.5, "RPBE": -0.18, "range": "1.71 eV, 135% of their mean size (0.40 eV without RPBE)", "signs": "agree"}, "formation_energy_eV": {"reaction": "5 CH4(g) + NH3(g) → CH3N(CH3)CH2CHCH2* + 6 H2(g)", "rev-vdW-DF2": 3.86, "r²SCAN+rVV10": 4.11, "optB88-vdW": 3.8, "RPBE": 5.99, "range": "2.19 eV, 49% of their mean size (0.31 eV without RPBE)", "signs": "agree"}, "desorption": {"about": "Whole, by detailed balance with an ideal gas, assuming that every collision sticks with no barrier, on 15 sites a nm². It may react sooner. The adsorbate's atoms vibrate harmonically on a rigid slab, with imaginary modes and those under 50 cm⁻¹ raised to that, which understates the entropy of what is loosely bound.", "°C": [200, 300, 400], "rev-vdW-DF2_zero_point_change_on_adsorbing_eV": 0.04, "free_energy_of_adsorption_at_10_Pa_eV": {"rev-vdW-DF2": [0.0, 0.3, 0.6], "r²SCAN+rVV10": [-0.41, -0.11, 0.19], "optB88-vdW": [-0.01, 0.29, 0.59]}, "log10_rate_constant_per_s": {"rev-vdW-DF2": [3.9, 6.5, 8.3], "r²SCAN+rVV10": [-0.4, 2.9, 5.3], "optB88-vdW": [3.8, 6.4, 8.3], "range": [4.3, 3.6, 3.0]}, "unbound_at_this_structure_or_too_weakly_bound_for_a_rate_in": ["RPBE"]}, "in_rev-vdW-DF2": {"bonded": "C to 1 Al; C to 1 Cu; N to 1 Al", "bonds_to_the_slab_Å": {"C1–Al(s)": [2.03], "C4–Cu(s)": [2.02], "N9–Al(s)": [2.09]}, "own_bonds_Å": {"C1–C4": 1.52, "C4–C6": 1.51, "C6–N9": 1.5, "N9–C10": 1.49, "N9–C14": 1.49}, "bader_charge_e": -0.95, "bader_charges_e": {"C1": -0.61, "C4": -0.16, "C6": 0.28, "N9": -1.13, "C10": 0.27, "C14": 0.27}, "work_function_eV": {"clean": 4.6, "with_it": 3.74}, "d_band_centre_of_the_bonded_atoms_when_clean_eV": -3.3, "largest_move_of_a_slab_atom_Å": 0.16, "wavenumbers_cm-1": "55 77 110 165 181 192 250 267 302 342 403 408 448 497 524 590 807 888 904 949 963 992 1016 1057 1075 1083 1154 1173 1213 1252 1287 1340 1371 1384 1408 1422 1428 1436 1446 1452 2840 2884 2920 2923 2931 2945 2959 2999 3003 3018 3031", "poses_and_their_eV_above_it_on_the_structures_mesh": [["C to 1 Al; C to 1 Cu; N to 1 Al", 0.0], ["C to 1 Al; C to 1 Al and 1 Cu; N to 1 Al", 0.26], ["C to 1 Al (×2); N to 1 Al", 0.28]], "structure_Å": "C1 0.00 0.00 1.73; H2 0.87 0.67 1.86; H3 -0.71 0.18 2.56; C4 0.43 -1.45 1.61; H5 -0.40 -2.11 1.91; C6 1.71 -1.80 2.34; H7 2.49 -1.05 2.11; H8 1.57 -1.79 3.45; N9 2.28 -3.15 1.99; C10 3.66 -3.26 2.54; H11 4.30 -2.49 2.09; H12 3.64 -3.13 3.63; H13 4.06 -4.25 2.30; C14 1.44 -4.23 2.57; H15 0.41 -4.16 2.18; H16 1.86 -5.20 2.28; H17 1.42 -4.14 3.67; Al(s) -0.84 0.64 -0.01; Cu(s) 0.60 -1.65 -0.40; Al(s) 2.22 -3.39 -0.08"}, "run_times": ["a search for a fragment's poses with the learned potential PET-MAD (89 atoms): 601 s on 16 vCPUs (AMD EPYC).", "relaxations with a learned potential, and not DFT (89 atoms): 26 s on one shared H100.", "rev-vdW-DF2 relaxation of a slab, 5 runs (72 to 89 atoms): 53 to 171 s each on 16 vCPUs (AMD EPYC, Intel Xeon).", "rev-vdW-DF2 single point on a slab, with a search for lower electronic states, 3 runs (72 to 89 atoms): 18 to 276 s each on 16 vCPUs (AMD EPYC, Intel Xeon).", "r²SCAN+rVV10 single point on a slab, with a search for lower electronic states, 2 runs (72 to 89 atoms): 95 to 152 s each on 16 vCPUs (AMD EPYC, Intel Xeon).", "optB88-vdW single point on a slab, with a search for lower electronic states, 2 runs (72 to 89 atoms): 28 to 72 s each on 16 vCPUs (AMD EPYC, Intel Xeon).", "RPBE single point on a slab, with a search for lower electronic states, 2 runs (72 to 89 atoms): 21 to 74 s each on 16 vCPUs (AMD EPYC, Intel Xeon).", "rev-vdW-DF2 force constants of an adsorbate by finite differences in the DFT code, 3 runs (89 atoms): 470 to 619 s each on 16 vCPUs (AMD EPYC, Intel Xeon)."]}